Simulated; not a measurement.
{"formula": "SiC", "space_group": "F-43m", "property": "point defect", "of": {"defect": "H on C's site"}, "method": {"name": "r²SCAN supercell at one k-point, searched from several starting structures in PBEsol, corrected for its size, and set against HSE06's band edges, with the energies of the states that are stable or nearly so from a larger supercell of 144 atoms", "program": "VASP 6.6.1, with our DFT code for the band edges and the permittivity, and pydefect 0.10.1 for the correction", "known_error": "This sort of defect wasn't checked systematically, but donors' levels deeper than 0.1 eV were 0.4 eV from measured ones on average, and anion vacancies' 0.6 eV; formation energies were 0.5 eV off for Schottky and Frenkel pairs, nearly all in halides, and a like calculation of neutral oxygen vacancies was 0.8 eV off; those tests had no larger supercell."}, "notes": ["H₂ is taken as no richer than at 1000 K and 1 bar, and all else is at 0 K.", "The remaining notes are on the crystal's structure and ground state.", "The gap in r²SCAN is typically 20 to 30% too narrow, by our tests."], "caution": "Some of these results are doubtful; see the notes after them.", "structure": {"cell": {"a": 4.356}, "sites": [["Si", "4a", 0, 0, 0], ["C", "4c", 0.25, 0.25, 0.25]], "relaxed_in": "r²SCAN", "starting_structure": "a measured one from the Crystallography Open Database"}, "values": {"host_band_gap_eV": 2.23, "stable_charges": [3, 1, 0], "further_charges_may_be_stable": true, "transition_levels": [{"charges": "+3/+1", "above_valence_band_eV": 0.95, "below_conduction_band_eV": 1.28}, {"charges": "+1/0", "above_valence_band_eV": 2.09, "below_conduction_band_eV": 0.14}], "formation_energy_with_fermi_level_at_valence_band_top_eV": {"+3": 1.06, "+2": 2.02, "+1": 2.96, "0": 5.05, "-1": 7.84}, "formation_energy_with_fermi_level_in_mid_gap_eV": 4.07, "growth_for_these_energies": {"favours_the_defect": "most", "chemical_potentials_from_elements_at_0_K_eV": {"H": -0.71, "C": -0.6}, "in_equilibrium_with": ["H₂ gas at 1000 K and 1 bar", "elemental Si"]}, "unpaired_electrons": {"+3": 0, "+1": 0, "0": 1}, "capture_of_a_carrier": {"charge_before": 3, "captures": "electron", "zero_phonon_line_eV": 1.28, "relaxation_energy_eV": 0.59, "mean_phonon_energy_meV": 49, "huang_rhys_factor": 12.0, "classical_barrier_to_nonradiative_capture_eV": 0.2, "emission_peak_if_radiative_eV": 0.69, "emission_width_at_300_K_eV": 0.47}}, "ground_state": {"method": "r²SCAN", "program": "our DFT code", "energy_above_hull_meV_per_atom": 0, "magnetic_order": "none"}, "notes_on_the_results": {"notes": ["Charges from +3 to −1 were calculated, in a supercell of 72 atoms whose images lie 9.7 Å apart. There, at one mean-value k-point, away from Γ, VASP relaxed 19 defect structures with PBEsol, and then, with r²SCAN, the best at each charge that the defect held. A relaxation stops, often at its first step in the second functional, once it is predicted to gain under 4 meV more in the first or 8 meV in the second, and that gain is counted. One that runs out of steps may have up to 50 meV left. The size correction (after Kumagai and Oba) uses a static permittivity of 9.8.", "Aligned by the mean electrostatic potential, HSE06's valence-band top lies 0.50 eV below r²SCAN's, and its conduction-band bottom 0.01 eV above r²SCAN's, whose gap is 1.72 eV with the supercell's settings. Unless it is said below, a deep level stays put while those edges move, so its depth changes by that edge's shift.", "With r²SCAN, VASP also relaxed the states that are stable or nearly so in a larger supercell, of 144 atoms whose images lie 12.7 Å apart, and corrected them likewise. That changed their energies by −0.14 eV at +3, −0.07 eV at +2, −0.03 eV at +1 and −0.04 eV at 0. The results include those changes, while the structures, the relaxation that follows a capture and any other state's energy are the first cell's. Counting from the valence-band top, the first cell alone gave (+3/+2) at 0.87 eV; (+2/+1) at 0.91 eV; (+1/0) at 2.10 eV.", "The level (+3/+1) takes more than one electron at once, but there the charge +2 lies 0.00 eV higher, so near that a negative U isn't shown.", "At a charge of +3, it has 4 Si at 1.95 to 2.31 Å, where C had 4 Si at 1.89 Å. At a charge of +1, it has 2 Si at 1.61 to 1.68 Å, where C had 4 Si at 1.89 Å (of which 2 Si are now 2.66 Å away), and lies 1.0 Å off the site. At a charge of 0, with one unpaired electron and 55% of the atoms' spin on two Si, it has 2 Si at 1.62 to 1.66 Å, where C had 4 Si at 1.89 Å (of which 2 Si are now 2.53 Å away), and lies 0.9 Å off the site.", "At a charge of +3 the defect can capture an electron from the conduction-band bottom, which frees 1.28 eV. The atoms then move, by 1.3 amu^½ Å in mass-weighted distance, and give 0.59 eV to phonons, so the emission peaks at 0.69 eV. Of that relaxation, 0.10 eV is the correction for the cell's size, mostly for the ions' polarisation beyond it. The motion and its forces are only those within the cell. By the forces that set off that motion, the phonons' mean energy is 49 meV, and so the Huang–Rhys factor is 12. That makes the band 0.40 eV wide at half its height in the cold, and 0.47 eV at 300 K. The two states' parabolas cross 0.20 eV up, which is the classical barrier to capture without light. Any error in HSE06's gap passes into these energies. This capture is at the level (+3/+2), 0.95 eV above the valence-band top and 1.28 eV below the conduction-band bottom. That isn't among the levels above, since the state at a charge of +2 misses being stable by 0.00 eV where it comes nearest. In that state, with one unpaired electron and 47% of the atoms' spin on two Si, it has 2 Si at 1.72 to 1.77 Å, where C had 4 Si at 1.89 Å (of which 2 Si are now 2.52 to 2.55 Å away), and lies 0.7 Å off the site. Stiff modes rule the phonons' mean energy, so the Huang–Rhys factor is a lower bound. In our tests in GaN, this method's emission peaks were 0.15 to 0.9 eV too low.", "The size correction reaches 1.6 eV in the first supercell, so the energy at a charge of +3 is less sure. Only the nearest neighbours are listed, so longer bonds may be left out.", "The functionals r²SCAN, HSE06 and DD-RSH-CAM agree that this defect can turn positive (a donor level), and that it is stable at a charge of +3, +1 and 0. A level counts here however deep it is, and needn't dope the crystal. Further charges may be stable in each. Of the levels that can be compared, (+1/0) differs most: r²SCAN, HSE06 and DD-RSH-CAM put it 94%, 92% and 89% of the way up their gaps, and differ by 5% of the gap. These results aren't independent: each hybrid starts from r²SCAN's structures and spins and tries no other charge, and r²SCAN takes HSE06's band edges.", "Across a series of dopants on C's site in this crystal, r²SCAN, HSE06 and DD-RSH-CAM only partly agree on the trend of the levels that all three give as values. Among 7 dopants, 14 pairs of those levels have the same charges and lie at least 5% of the gap apart in some functional, and all three put 10 of these pairs in the same order. That leaves out any level that one of them doesn't settle, on which they may agree less. On whether a dopant can turn positive, negative, both or neither anywhere in the gap, they agree for 7 of the 7 whose stable charges all three give."]}, "run_times": {"this_property": ["Our DFT code, r²SCAN single point (2 atoms, 432 k-points): 3 s on 4 vCPUs (AMD EPYC).", "Our DFT code, HSE06 single point with band energies (2 atoms, 432 k-points, bands at 1 k-point): 4 s on 16 vCPUs (AMD EPYC).", "Our DFT code, r²SCAN single point with band energies (2 atoms, 10×10×10 k-mesh, bands at 4 k-points): 3 s on 4 vCPUs (AMD EPYC).", "Our DFT code, r²SCAN DFPT Γ-point phonons, permittivity and Born charges with their ground state (2 atoms, 432 k-points, further k-points of its own for the field's response): 5 s on 4 vCPUs (AMD EPYC).", "pydefect, finite-size charge corrections, 26 runs: 2 to 3 s each on 4 vCPUs (AMD EPYC), summing to 64 s.", "Its runs, timed or not, include those on the perfect crystal, and any on an element, but not those behind its hull of competing phases."]}}